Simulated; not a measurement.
{"formula": "Cu2Ga2Se3S", "space_group": "C2", "property": "effective masses", "method": {"name": "r²SCAN without spin–orbit coupling or phonons, as the bare bands' conductivity masses, averaged over each edge's carriers at 300 K", "program": "The DFT code and BoltzTraP2 26.3.1"}, "notes": ["A carrier's mass is the harmonic mean over directions.", "The distance to the next band is the least at one k-point, among the states within 0.1 eV of the edge.", "The remaining notes are on the crystal's structure and ground state.", "r²SCAN puts Cu's and Ag's filled d levels too high, so such a compound's gap is typically 0.6 to 1.1 eV too narrow, and can close."], "caution": "Some of these results are doubtful; see the notes after them.", "structure": {"cell": {"a": 12.236, "b": 5.542, "c": 5.526, "beta": 116.52}, "sites": [["Cu", "4c", 0.1178, 0, 0.8518], ["Ga", "4c", 0.1232, 0.4804, 0.3787], ["Se", "2a", 0, 0.7396, 0], ["Se", "4c", 0.2502, 0.735, 0.7567], ["S", "2b", 0, 0.241, 0.5]], "relaxed_in": "r²SCAN", "starting_structure": "a calculated one from the Open Quantum Materials Database"}, "values": {"electron_mass_mₑ": 0.12, "electron_masses_by_direction_mₑ": {"at 10° from a": 0.11, "at 10° from the normal to the ab plane": 0.12, "along b": 0.12}, "electron_density_of_states_mass_mₑ": 0.11, "effective_density_of_conduction_states_at_300_K_per_cm3": 9e+17, "conduction_bottom_at": "Γ", "distance_to_the_next_conduction_band_eV": 1.38, "hole_mass_mₑ": 0.63, "hole_masses_by_direction_mₑ": {"at 26° from the normal to the ab plane": 0.34, "along b": 0.85, "at 26° from a": 1.5}, "hole_density_of_states_mass_mₑ": 0.77, "effective_density_of_valence_states_at_300_K_per_cm3": 1.7e+19, "valence_top_at": "Γ", "distance_to_the_next_valence_band_eV": 0.07}, "ground_state": {"method": "r²SCAN", "program": "dft", "energy_above_hull_meV_per_atom": 4, "magnetic_order": "none"}, "notes_on_the_results": {"notes": ["The gap of these bands, 0.73 eV, is well under HSE06's with spin–orbit coupling, 1.53, so a light band's mass is probably too light."], "on_the_method": {"known_error": "These bands' gap is far from HSE06's, which our tests don't cover, and a light band's mass can then be off by a factor of two or more."}}, "run_times": {"this_property": ["r²SCAN single point with band energies (8 atoms, 128 k-points, bands at 95 k-points): 43 s on 4 vCPUs (AMD EPYC).", "r²SCAN single point with band energies, 4 runs (8 atoms, 128 k-points): from 11 s (bands at 262 k-points) to 34 s (bands at 281 k-points) on 16 vCPUs (AMD EPYC), summing to 91 s.", "BoltzTraP2, band interpolation and Boltzmann transport (8 atoms, 4 bands, 618 irreducible k-points): 7 s on 4 vCPUs (AMD EPYC).", "Together these used 28 vCPU-minutes."]}}